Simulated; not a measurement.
{"formula": "RbCuPdF5", "space_group": "Imma", "property": "relaxed structure and formation energy", "method": {"name": "r²SCAN", "program": "dft", "known_error": "On oxides and halides in our tests, it missed measured formation enthalpies by 0.07 eV per atom and volumes by 1% on average. Its competing phases and elements may have used any of our builds. Put on one zero, their energies agreed within 0.13 meV per atom in nine of ten, but about one magnetic run in fifty ended in another state."}, "notes": ["A learned potential took the relaxation's first steps, and DFT finished it. No distortion of lower symmetry was looked for, except any that an order of spins or orbitals brings, so the crystal may be unstable against one.", "The hull is built from a list of measured and predicted phases of these elements, in the same method. Most of those were relaxed by a learned potential and then loosely by DFT, which in a few left the potential's cell as it was.", "In our tests the cohesive energies of 22 transition metals missed by 0.4 eV per atom on average, and a compound carries its elements' errors in proportion.", "A label such as F1 counts that element's sites, in the structure's order.", "The formation energy is relative to bcc Rb, fcc Cu, fcc Pd (ferromagnetic in r²SCAN, unlike the real metal; the moments lower that metal by about 10 meV per Pd atom) and F₂ molecules.", "Its gap is called direct or indirect in the zone of the magnetic cell, which is twice as large as the crystal's primitive cell and folds its bands.", "r²SCAN can choose the wrong magnetic order, or give one to a crystal that really has none."], "caution": "Some of these results are doubtful; see the notes after them.", "structure": {"cell": {"a": 6.301, "b": 7.245, "c": 10.88}, "sites": [["Rb", "4e", 0, 0.25, 0.5807], ["Cu", "4a", 0, 0, 0], ["Pd", "4c", 0.25, 0.25, 0.25], ["F", "4e", 0, 0.25, 0.9446], ["F", "16j", 0.2444, 0.0584, 0.1208]], "relaxed_in": "r²SCAN", "before_relaxation": {"source": "a calculated one from the Materials Cloud three-dimensional crystals database, as copied in the data set Massive Atomic Diversity", "space_group": "Imma", "cell": {"a": 5.898, "b": 7.468, "c": 10.978}, "sites": [["Rb", "4e", 0, 0.25, 0.5864], ["Cu", "4a", 0, 0, 0], ["Pd", "4c", 0.25, 0.25, 0.25], ["F", "4e", 0, 0.25, 0.9416], ["F", "16j", 0.2469, 0.0641, 0.1222]]}}, "values": {"formation_energy_eV_per_atom": -2.01, "energy_above_hull_meV_per_atom": 16, "cohesive_energy_eV_per_atom": 3.65, "band_gap_eV": 0.06, "gap_is_direct": true, "least_direct_gap_eV": 0.06, "density_g_per_cm3": 4.69, "volume_Å3_per_atom": 15.52, "magnetic_order": "antiferromagnetic", "kind_of_order_is_decided_in_this_method": true, "net_moment_μB_per_formula_unit": 0.0, "dimensions_of_bonding": 3, "is_polar": false, "nearest_neighbours_Å": {"Cu–F": 1.91, "Pd–F": 1.98, "Rb–F": 2.79}, "neighbours": {"Rb": "10 F (4 at 2.79, 4 at 3.05 and 2 at 3.16 Å)", "Cu": "6 F (2 at 1.91 and 4 at 2.07 Å) [CuF₆ octahedron, angles 84 to 96°]", "Pd": "4 F at 1.98 Å [PdF₄ square]", "F1": "2 Cu at 1.91 Å (143° apart) and 2 Rb at 3.16 Å", "F2": "1 Pd at 1.98 Å, 1 Cu at 2.07 Å (Pd–F–Cu 128°) and 2 Rb at 2.79 and 3.05 Å"}, "shortest_distances_of_other_pairs_Å": {"Pd–Pd": 3.15, "Cu–Cu": 3.62, "Cu–Pd": 3.63, "Rb–Cu": 3.74, "Rb–Pd": 3.93}, "lowest_mixture_of_other_formulas": [{"formula": "RbPdF3", "space_group": "Pm-3m", "share_of_atoms": 0.625, "formation_energy_eV_per_atom": -2.143, "structure_is_from": "the Materials Project"}, {"formula": "CuF2", "space_group": "P2_1/c", "share_of_atoms": 0.375, "formation_energy_eV_per_atom": -1.833, "structure_is_from": "the Materials Project"}], "energy_above_that_mixture_meV_per_atom": 16}, "measured": ["Measured on RbCuPdF5 (Pnma): volume 16.70 Å³/atom (diffraction)."], "notes_on_the_results": {"notes": ["Through its 6 F, Cu shares corners with 2 Cu (Cu–F–Cu 143°) and 4 Pd. Through its 4 F, Pd shares corners with 4 Cu. That count leaves out Rb.", "Another structure of this formula, one from the Materials Project in space group Pnma, lies 5 meV per atom below the crystal, which counts as a tie, and its volume is about 3% smaller.", "Without a U, the gap in r²SCAN of a compound with moments on an open d shell can be several times too narrow."]}, "run_times": {"relaxation_and_ground_state": ["r²SCAN single point, 6 runs (16 atoms): from 11 s (72 k-points, light settings) to 24 s (108 k-points, spin-polarised, light settings) on 4 vCPUs (AMD EPYC), summing to 1.8 min.", "r²SCAN single point, 12 runs (spin-polarised): from 7 s (16 atoms, 72 k-points, light settings) to 63 s (32 atoms, 192 k-points) on 16 vCPUs (AMD EPYC), summing to 5.2 min.", "r²SCAN relaxation, 2 runs (spin-polarised): 21 s (16 atoms, 144 k-points, 6 steps) and 59 s (32 atoms, 75 k-points, 5 steps) on 16 vCPUs (AMD EPYC).", "r²SCAN single point with band energies, 2 runs (32 atoms, 192 k-points, spin-polarised): 62 s (bands at 5 k-points) and 2.5 min (bands at 168 k-points) on 16 vCPUs (AMD EPYC).", "Together these used 2.8 vCPU-hours."]}}